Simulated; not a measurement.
{"formula": "HoTe2O5Cl", "space_group": "P-1", "property": "band gap under pressure", "method": {"name": "r²SCAN+rVV10, from cells of slightly less and more volume with the shape and atoms relaxed, at 0 K", "program": "our DFT code", "known_error": "In our tests of r²SCAN on nine mostly stiff crystals without moments, the gap's dE/d ln V was on average 1.0 eV from the measured one and its dE/dP 7 meV per GPa, though a soft crystal's error per GPa can be many times that; none of those tests used our PAW files with 4f in the core."}, "notes": ["Its molecules, chains or layers are only weakly bound to one another, so the modulus, and any slope per GPa, is rough.", "With 4f held in the core, the band edges are those of the other electrons, and the real crystal may have a 4f level between them.", "The slopes leave out spin–orbit coupling, which can change them.", "The remaining notes are on the crystal's structure and ground state.", "Ho is calculated as trivalent, with its 4f electrons held in the core, so their moment and levels are left out. Its PAW file is pslibrary's, regenerated with an added f projector that was set by agreement with VASP.", "The gap in r²SCAN+rVV10 is usually too narrow, but the 4f levels that are left out, above all Pr's and Tb's, can really lie inside a wide gap, and make the real one narrower still.", "The ground state's values with spin–orbit coupling are our DFT code's without it, plus the changes that VASP finds in r²SCAN, since our DFT code can't add it with our PAW files that hold 4f electrons in the core."], "structure": {"cell": {"a": 7.557, "b": 7.885, "c": 10.084, "alpha": 100.74, "beta": 98.82, "gamma": 91.75}, "sites": [["Ho", "2i", 0.2393, 0.4894, 0.4512], ["Ho", "2i", 0.2541, 0.0065, 0.5189], ["Te", "2i", 0.0055, 0.079, 0.2333], ["Te", "2i", 0.1674, 0.3767, 0.765], ["Te", "2i", 0.3797, 0.7905, 0.2325], ["Te", "2i", 0.4448, 0.7556, 0.762], ["Cl", "2i", 0.173, 0.4247, 0.1539], ["Cl", "2i", 0.3327, 0.1027, 0.9203], ["O", "2i", 0.0321, 0.0756, 0.6449], ["O", "2i", 0.057, 0.4551, 0.6111], ["O", "2i", 0.1685, 0.2039, 0.383], ["O", "2i", 0.1745, 0.9139, 0.1599], ["O", "2i", 0.224, 0.7998, 0.656], ["O", "2i", 0.2865, 0.7422, 0.3854], ["O", "2i", 0.3225, 0.5865, 0.844], ["O", "2i", 0.342, 0.2774, 0.659], ["O", "2i", 0.4712, 0.0061, 0.3535], ["O", "2i", 0.4907, 0.5978, 0.611]], "relaxed_in": "r²SCAN+rVV10", "starting_structure": "a measured one from the Crystallography Open Database"}, "values": {"gap_slope_with_pressure_meV_per_GPa": -47.3, "gap_slope_with_log_volume_eV": 1.56, "least_direct_gap_slope_with_log_volume_eV": 1.56, "hydrostatic_bulk_modulus_GPa": 32.9}, "ground_state": {"method": "r²SCAN+rVV10", "program": "our DFT code", "energy_above_hull_meV_per_atom": 0, "band_gap_eV": 3.26, "band_gap_with_spin_orbit_eV": 3.21, "magnetic_order_without_4f_moments": "none"}, "notes_on_the_results": {"notes": ["With 2% less and more volume (steps of 0.02 in ln V), and the shape and atoms relaxed, the pressure changes by +0.75 and −0.57 GPa, which is a bulk modulus of 32.9 GPa. Each 1% of volume changes a by 0.12%, b by 0.18% and c by 0.74%, and the angles too.", "The r²SCAN+rVV10 gap changes by −32 meV when squeezed and by +30 meV when stretched, so dE/d ln V is 1.56 eV and dE/dP is −47.3 meV per GPa.", "The gap stays direct, so the least direct gap has nearly the same slope."]}, "run_times": {"this_property": ["Our DFT code, r²SCAN+rVV10 relaxation in a fixed cell, 11 runs (36 atoms, 75 k-points): from 48 s (1 step) to 4.5 min (7 steps) on 16 vCPUs, summing to 25 min.", "Our DFT code, r²SCAN+rVV10 single point with band energies, 3 runs (36 atoms, 18 k-points): from 30 s (bands at 37 k-points) to 37 s (bands at 50 k-points) on 16 vCPUs (Intel Xeon), summing to 98 s.", "Together these used 7.1 vCPU-hours."]}}